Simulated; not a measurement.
{"formula": "Ti2Pt2GaBi", "space_group": "I-42d", "property": "effective masses", "method": {"name": "r²SCAN without spin–orbit coupling or phonons, as the bare bands' conductivity masses, averaged over each edge's carriers at 300 K", "program": "The DFT code and BoltzTraP2 26.3.1", "known_error": "In our tests against HSE06 with spin–orbit coupling, r²SCAN's mean masses were 8% off for the electrons of 12 semiconductors and 13% off for the holes of nine, which were mostly too light."}, "notes": ["A carrier's mass is the harmonic mean over directions.", "The distance to the next band is the least at one k-point, among the states within 0.1 eV of the edge.", "Spin–orbit coupling on its heavy atoms can change the masses markedly.", "The remaining notes are on the crystal's structure and ground state.", "In an intermetallic compound, boride, carbide or silicide of a transition metal, the gap in r²SCAN can be too wide as well as too narrow.", "With spin–orbit coupling a gap in r²SCAN is usually too narrow, so it needn't be nearer the real one than the gap without."], "values": {"electron_mass_mₑ": 0.99, "electron_masses_by_direction_mₑ": {"in the ab plane": 0.75, "along c": 2.8}, "electron_density_of_states_mass_mₑ": 1.5, "effective_density_of_conduction_states_at_300_K_per_cm3": 4.7e+19, "conduction_bottom_at": "Γ", "distance_to_the_next_conduction_band_eV": 0.0, "hole_mass_mₑ": 1.6, "hole_masses_by_direction_mₑ": {"in the ab plane": 1.6, "along c": 1.5}, "hole_density_of_states_mass_mₑ": 4.8, "effective_density_of_valence_states_at_300_K_per_cm3": 2.6e+20, "valence_top_at": "Γ", "distance_to_the_next_valence_band_eV": 0.0}, "structure": {"cell": {"a": 6.167, "c": 12.265}, "sites": [["Ti", "8c", 0, 0, 0.2428], ["Pt", "8d", 0.2298, 0.25, 0.125], ["Ga", "4a", 0, 0, 0], ["Bi", "4b", 0, 0, 0.5]], "relaxed_in": "r²SCAN", "starting_structure": "a calculated one from the Open Quantum Materials Database"}, "ground_state": {"method": "r²SCAN", "program": "dft", "energy_above_hull_meV_per_atom": 0, "magnetic_order": "none"}, "notes_on_the_results": {"notes": ["Three bands meet at the valence top."]}, "run_times": {"this_property": ["r²SCAN single point with band energies (12 atoms, 5×5×5 k-mesh, bands at 30 k-points): 25 s on 4 vCPUs (AMD EPYC).", "r²SCAN single point with band energies, 5 runs (12 atoms, 5×5×5 k-mesh): from 22 s (bands at 177 k-points) to 38 s (bands at 320 k-points) on 16 vCPUs (AMD EPYC), summing to 2.6 min.", "BoltzTraP2, band interpolation and Boltzmann transport (12 atoms, 10 bands, 650 irreducible k-points): 16 s on 4 vCPUs (AMD EPYC).", "Together these used 44 vCPU-minutes."]}}